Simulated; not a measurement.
{"step": "CH2C(C)CH2* + O* → CH2C(C)CH* + OH*", "face": "Ru(0001)", "about": "Part of a network of reactions for the thermal atomic layer deposition of Ru on itself. The slab was cut from the crystal at rev-vdW-DF2's lattice (a = 2.711, c = 4.276 Å), and is 6.4 Å thick, with its lowest 50% of atoms held. In rev-vdW-DF2's tests of this slab with Cl, CO and an adatom, a finer k-mesh than the energies' moved an energy of adsorption by up to 0.01 eV (0.5%), a wider cell (where the site was the same) by 0.01 eV (0.6%), and more held layers by 0.07 eV (3.3%), where the percentages are of those energies' mean size.", "method": "Plane-wave PAW DFT in our DFT code. rev-vdW-DF2 made the structures and vibrations, from starts that learned potentials proposed, and r²SCAN+rVV10, optB88-vdW and RPBE are single points on those structures. optB88-vdW is close kin to rev-vdW-DF2, so their agreement shows little, and RPBE has no dispersion, so it binds large fragments too weakly. A star marks what is adsorbed. Each fragment is alone in its cell on a clean face, where a film that grows is crowded and rough. Energies are electronic, with no zero-point energy unless they say so. The slab is Ru64, with its lowest 32 atoms held, in a cell of 1.02 nm² by 22.5 Å, with a dipole correction. Its k-mesh is 2×2 shifted for structures and 3×3 shifted for energies, which are extrapolated from a Gaussian smearing of 0.2 eV. Each energy had a search for lower electronic states. rev-vdW-DF2's also tested for a magnet, and the other methods have spin only where it found one. Wavenumbers are with the slab held still, so by the reduced mass the stretch of a bond to one of its atoms is too low, by up to about half where that atom is much the lighter. Reactants and products are each at their lowest found, and apart, from runs that aren't among those timed here. Atoms count as bonded within 1.22 times the sum of their covalent radii plus 0.1 Å, and hollows of different stacking aren't told apart.", "search": "The learned potential PET-MAD began 18 scans and 40 guesses with the bonds half made, and refined the lowest, which it also tried at 24 other places. DFT tried 3 of the lowest paths, and a lower one may exist. Moves between sites and conformers are taken to be faster than the step. One calculator jumped between all these structures, which is the likely cause of any warning on its trajectory's energy.", "known_errors": ["Against 15 barriers of small molecules on Ru, Rh, Ir and NiAl, derived from measurements (three are those of functionals that match molecular beams, one of them RPBE), the mean absolute error was 0.41 eV (46% of the mean size) in rev-vdW-DF2, 0.50 (55%) in r²SCAN+rVV10, 0.35 (39%) in optB88-vdW and 0.16 (18%) in RPBE. On average rev-vdW-DF2 put the 7 from the gas 0.56 eV (77%) too low, the 5 splittings on the surface 0.29 eV (31%) too low and the 3 recombinations 0.28 eV (22%) too high. In rev-vdW-DF2, 29 differences between them of over 0.2 eV (0.87 on average) were 58% off, and 86% had the right sign. So rev-vdW-DF2 missed our pass mark (0.2 eV and 25%, with differences under 50% off and 85% right in sign). RPBE met it. Trends between faces are barely tested. No measured case had a halogen, a precursor or a large ligand, or was on Mo or a silicide.", "A random 162 steps were searched again on PET-MAD alone, about three times as hard and from another seed. In rev-vdW-DF2 its top was over 0.1 eV lower (about 14% of a typical barrier) in 24, and that much higher in 11. Only 10 of the lower ones were converged saddles that lead to the products, and those were at most 0.5 eV lower.", "As a test of the program alone, VASP made r²SCAN+rVV10 single points on the same structures for 1099 steps of smaller fragments without spin. Its barriers differed from our DFT code's by a mean 0.004 eV (0.6% of their mean size), and by at most 0.03."], "outcome": "The top is a saddle that was converged on DFT's forces, with a negative curvature along its mode. DFT relaxations from its two sides gave the structures before and after it. Those could stop at 0.05 eV/Å, so either may be a shelf and no true minimum.", "top_above_the_reactants_eV": {"rev-vdW-DF2": 1.7, "r²SCAN+rVV10": 1.84, "optB88-vdW": 1.76, "RPBE": 1.72, "range": "0.14 eV, 8% of their mean size (0.14 eV without RPBE)"}, "reaction_energy_eV": {"rev-vdW-DF2": 0.83, "r²SCAN+rVV10": 0.87, "optB88-vdW": 0.91, "RPBE": 0.86, "range": "0.08 eV, 9% of their mean size (0.08 eV without RPBE)", "signs": "agree"}, "rates": {"about": "By transition-state theory, at kT/h over the highest in free energy of the top and the two sides, with no tunnelling, diffusion or count of equivalent paths. Where two fragments meet, a constant is per site, and is to be multiplied by both coverages. The adsorbate's atoms vibrate harmonically on a rigid slab, with imaginary modes and those under 50 cm⁻¹ raised to that, which understates the entropy of what is loosely bound.", "°C": [200, 300, 400], "forward": {"rev-vdW-DF2_zero_point_change_to_the_top_eV": -0.16, "rev-vdW-DF2_prefactor_over_the_top_at_300_°C_per_s": "8.0e+12", "log10_rate_constant_per_s": {"rev-vdW-DF2": [-3.6, -0.6, 1.4], "r²SCAN+rVV10": [-5.0, -1.9, 0.4], "optB88-vdW": [-4.2, -1.2, 1.0], "RPBE": [-3.8, -0.8, 1.3], "range": [1.4, 1.3, 1.0], "range_without_RPBE": [1.4, 1.3, 1.0]}}, "backward": {"rev-vdW-DF2_zero_point_change_to_the_top_eV": -0.1, "rev-vdW-DF2_prefactor_over_the_top_at_300_°C_per_s": "3.3e+12", "log10_rate_constant_per_s": {"rev-vdW-DF2": [4.4, 5.8, 6.8], "r²SCAN+rVV10": [3.3, 4.9, 6.0], "optB88-vdW": [4.5, 5.9, 6.9], "RPBE": [4.5, 5.9, 6.8], "range": [1.2, 1.0, 0.9], "range_without_RPBE": [1.2, 1.0, 0.9]}}}, "in_rev-vdW-DF2": {"apart": {"CH2C(C)CH2*": "C to 3 Ru; C to 1 Ru (×3)", "O*": "O to 3 Ru", "CH2C(C)CH*": "C to 3 Ru; C to 1 Ru (×2); C to 2 Ru", "OH*": "O to 3 Ru"}, "along_the_path": {"before": {"eV_against_the_top_on_the_structures_mesh": -1.34, "parting_C6–H8_Å": 1.1, "forming_H8–O9_Å": 2.34, "bonded": "C to 3 Ru; C to 1 Ru (×3); O to 3 Ru"}, "top": {"eV_against_the_top_on_the_structures_mesh": 0.0, "parting_C6–H8_Å": 1.49, "forming_H8–O9_Å": 1.17, "bonded": "C to 3 Ru; C to 1 Ru (×3); O to 2 Ru"}, "after": {"eV_against_the_top_on_the_structures_mesh": -0.59, "parting_C6–H8_Å": 3.55, "forming_H8–O9_Å": 0.97, "bonded": "C to 3 Ru; C to 1 Ru (×2); C to 2 Ru; O to 3 Ru"}}, "at_the_top": {"bonds_to_the_slab_Å": {"C1–Ru(s)": [1.99, 1.99, 2.1], "C2–Ru(s)": [2.16], "C3–Ru(s)": [2.32], "C6–Ru(s)": [2.07], "O9–Ru(s)": [2.06, 2.09]}, "own_bonds_Å": {"C1–C2": 1.47, "C2–C3": 1.43, "C3–H4": 1.09, "C3–H5": 1.09, "C2–C6": 1.47, "C6–H7": 1.1, "H8–O9": 1.17}, "bader_charge_e": -1.38, "bader_charges_e": {"C1": -0.5, "C2": -0.06, "C3": -0.13, "H4": 0.05, "H5": 0.05, "C6": -0.34, "H7": 0.04, "H8": 0.43, "O9": -0.92}, "work_function_eV": {"clean": 5.3, "with_it": 4.98}, "d_band_centre_of_the_bonded_atoms_when_clean_eV": -1.46, "largest_move_of_a_slab_atom_Å": 0.15, "wavenumbers_cm-1": "1323i 120 198 246 288 325 366 461 488 523 549 624 640 713 723 879 892 977 1034 1079 1199 1263 1308 1419 2982 3011 3104", "structure_Å": "C1 0.00 0.00 1.21; C2 -1.19 -0.14 2.05; C3 -1.54 -1.50 2.34; H4 -0.75 -2.21 2.57; H5 -2.52 -1.71 2.77; C6 -2.15 0.96 2.05; H7 -2.91 0.94 2.84; H8 -1.28 2.17 2.04; O9 -0.44 2.89 1.63; Ru(s) -1.48 -0.97 0.08; Ru(s) 1.36 -0.91 0.09; Ru(s) -0.01 1.61 0.03; Ru(s) -2.77 1.45 0.13; Ru(s) -1.38 3.79 0.04"}}, "run_times": ["a search for a fragment's poses with the learned potential PET-MAD (72 atoms): 170 s on 16 vCPUs (AMD EPYC).", "a search for a step's saddles with the learned potential PET-MAD (73 atoms): 842 s on 16 vCPUs (AMD EPYC).", "rev-vdW-DF2 search for a saddle and its ends in our DFT code, with the learned potential PET-MAD choosing the steps (73 atoms): 770 s on 16 vCPUs (AMD EPYC).", "rev-vdW-DF2 relaxation of a slab in our DFT code (64 atoms): 29 s on 16 vCPUs (AMD EPYC).", "rev-vdW-DF2 single point on a slab in our DFT code, with a search for lower electronic states, 3 runs (64 to 73 atoms): 16 to 310 s each on 16 vCPUs (AMD EPYC).", "r²SCAN+rVV10 single point on a slab in our DFT code, with a search for lower electronic states, 2 runs (64 to 73 atoms): 114 to 130 s each on 16 vCPUs (AMD EPYC).", "optB88-vdW single point on a slab in our DFT code, with a search for lower electronic states, 2 runs (64 to 73 atoms): 32 to 50 s each on 16 vCPUs (AMD EPYC).", "RPBE single point on a slab in our DFT code, with a search for lower electronic states, 2 runs (64 to 73 atoms): 24 to 33 s each on 16 vCPUs (AMD EPYC).", "rev-vdW-DF2 force constants of an adsorbate by finite differences in our DFT code, 2 runs (73 atoms): 228 to 448 s each on 16 vCPUs (AMD EPYC)."]}